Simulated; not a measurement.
{"formula": "Ni(BF4)F", "space_group": "C2/c", "property": "phonon spectrum", "method": {"name": "harmonic phonons by finite displacements in r²SCAN+U", "program": "The DFT code for the forces and phonopy 4.13 for the dynamical matrices, with our own scripts for the force constants, their interpolation and the sums", "known_error": "In our tests of r²SCAN on magnetic insulators, mostly with a U, the highest optical frequency at Γ, without any longitudinal shift, was typically 1% from the measured one and at worst 35% (17 crystals), and the entropy, which lacks the spins' part, up to 22% too low (4). Those tests had phonopy's usual interpolation, and not this one, which hasn't been tested against measurement. It's least sure for the softest sound waves, which it can make too stiff or too soft, and so for the displacements, above all in layers, chains or molecules."}, "notes": ["The force constants are from frozen waves at 6 distinct wavevectors, on a superlattice that is at least 10 Å across. One further wave was calculated apart, and the interpolation doesn't use it.", "The LO–TO splitting is from Born charges and ε∞ found by perturbation theory with PBEsol+U, on the crystal as relaxed in PBEsol+U, with a U of 6.2 eV on Ni, so the longitudinal modes and the highest frequency are less sure than the rest.", "The optical frequencies at Γ are without the shift of the longitudinal modes.", "The sums over the modes are given whether or not the crystal survives to each temperature, and leave out anharmonicity, thermal expansion and the spins' part.", "An instability between the calculated wavevectors could be missed, as could a weak one to a uniform strain.", "The Debye temperature is that of a Debye spectrum with the same mean frequency, and can lie far from the usual one, which rests on the sound waves.", "Wavevectors q are in the reciprocal axes of the conventional cell.", "The remaining notes are on the crystal's structure and ground state.", "In our tests on five chlorides and bromides, the gap in r²SCAN with a U was up to 1.5 eV too narrow. We have tested no fluoride, whose gap may be several eV too narrow.", "r²SCAN+U can choose the wrong magnetic order, or give one to a crystal that really has none."], "caution": "Some of these results are doubtful; see the notes after them.", "values": {"has_imaginary_modes": null, "highest_frequency_cm-1": 1169, "optical_frequencies_at_gamma_cm-1": [53, 78, 86, 91, 99, 126, 137, 155, 168, 189, 192, 195, 205, 222, 231, 251, 252, 280, 336, 340, 380, 392, 407, 509, 511, 525, 538, 540, 543, 567, 578, 796, 800, 998, 1017, 1020, 1037, 1051, 1091], "highest_longitudinal_frequency_at_gamma_cm-1": 1169, "frequencies_at_zone_boundary_cm-1": {"q = (1/2, 1/2, 0)": [20, 51, 66, 93, 95, 99, 104, 108, 127, 150, 155, 157, 173, 175, 195, 211, 220, 232, 256, 270, 287, 335, 341, 390, 390, 408, 510, 513, 514, 535, 546, 549, 568, 578, 795, 798, 1009, 1021, 1043, 1045, 1048, 1164], "q = (1/2, 1/2, 1/2)": [58, 65, 76, 79, 91, 99, 115, 119, 128, 140, 155, 160, 169, 173, 193, 204, 227, 230, 264, 270, 324, 328, 337, 341, 387, 392, 508, 513, 538, 539, 541, 542, 581, 585, 795, 797, 1008, 1017, 1034, 1042, 1089, 1131], "q = (0, 0, 1/2)": [59, 59, 73, 73, 78, 78, 100, 100, 123, 123, 158, 158, 176, 176, 198, 198, 235, 235, 273, 273, 324, 324, 340, 340, 388, 388, 511, 511, 538, 538, 545, 545, 587, 587, 798, 798, 1014, 1014, 1039, 1039, 1108, 1108], "q = (1, 0, 1/2)": [63, 63, 87, 87, 107, 107, 116, 116, 135, 135, 161, 161, 173, 173, 195, 195, 227, 227, 262, 262, 327, 327, 339, 339, 390, 390, 510, 510, 535, 535, 544, 544, 580, 580, 794, 794, 1018, 1018, 1054, 1054, 1094, 1094], "q = (1, 0, 0)": [63, 77, 81, 84, 94, 98, 102, 107, 117, 139, 145, 167, 187, 189, 203, 211, 225, 225, 246, 251, 281, 330, 344, 389, 391, 413, 500, 513, 526, 536, 543, 550, 565, 578, 794, 794, 1002, 1018, 1070, 1075, 1078, 1090]}, "dispersion_cm-1": {"(ζ, 0, 0)": {"ζ = 0": [0, 0, 0, 53, 78, 86, 91, 100, 127, 137, 155, 168, 189, 192, 195, 217, 229, 231, 251, 252, 333, 336, 340, 380, 392, 407, 509, 511, 525, 538, 540, 543, 567, 578, 796, 800, 998, 1017, 1020, 1037, 1091, 1169], "ζ = 1/2*": [24, 53, 59, 87, 91, 101, 114, 118, 121, 147, 151, 152, 166, 173, 201, 221, 230, 243, 255, 260, 282, 334, 342, 388, 388, 409, 509, 510, 517, 536, 542, 550, 570, 578, 793, 798, 1005, 1030, 1039, 1050, 1070, 1141], "ζ = 1": [63, 77, 81, 84, 94, 98, 102, 107, 117, 139, 145, 167, 187, 189, 203, 211, 225, 225, 246, 251, 281, 330, 344, 389, 391, 413, 500, 513, 526, 536, 543, 550, 565, 578, 794, 794, 1002, 1018, 1070, 1075, 1078, 1090]}, "(0, ζ, 0)": {"ζ = 0": [0, 0, 0, 53, 78, 86, 91, 99, 126, 137, 155, 168, 191, 192, 200, 205, 222, 231, 252, 280, 287, 336, 341, 380, 393, 422, 509, 511, 525, 538, 540, 543, 567, 578, 797, 800, 998, 1017, 1020, 1051, 1091, 1145], "ζ = 1/2*": [43, 52, 58, 69, 90, 95, 96, 102, 114, 143, 170, 175, 178, 189, 200, 206, 219, 230, 247, 266, 281, 333, 342, 387, 396, 412, 502, 513, 521, 541, 545, 547, 560, 579, 795, 797, 999, 1031, 1034, 1065, 1076, 1125], "ζ = 1": [63, 77, 81, 84, 94, 98, 102, 107, 117, 139, 145, 167, 187, 189, 203, 211, 225, 225, 246, 251, 281, 330, 344, 389, 391, 413, 500, 513, 526, 536, 543, 550, 565, 578, 794, 794, 1002, 1018, 1070, 1075, 1078, 1090]}, "(0, 0, ζ)": {"ζ = 0": [0, 0, 0, 53, 78, 86, 91, 100, 126, 137, 161, 168, 189, 192, 195, 212, 227, 231, 251, 252, 294, 336, 340, 380, 392, 407, 509, 511, 525, 538, 540, 543, 567, 613, 796, 800, 1017, 1020, 1031, 1037, 1091, 1121], "ζ = 1/4*": [29, 45, 61, 69, 70, 86, 96, 100, 113, 136, 155, 173, 173, 188, 195, 206, 230, 237, 257, 273, 290, 337, 339, 377, 382, 394, 511, 511, 533, 537, 543, 543, 571, 606, 796, 799, 1014, 1017, 1035, 1039, 1097, 1118], "ζ = 1/2": [59, 59, 73, 73, 78, 78, 100, 100, 123, 123, 158, 158, 176, 176, 198, 198, 235, 235, 273, 273, 324, 324, 340, 340, 388, 388, 511, 511, 538, 538, 545, 545, 587, 587, 798, 798, 1014, 1014, 1039, 1039, 1108, 1108]}}, "density_of_states": {"bin_width_cm-1": 100, "percent_of_modes": [14, 22, 14, 12, 1, 19, 0, 5, 0, 0, 12, 2]}, "mean_frequency_cm-1": 413, "mean_frequency_by_element_cm-1": {"Ni": 223, "B": 901, "F": 354}, "debye_temperature_of_the_mean_frequency_K": 793, "widest_gap_cm-1": 198, "branch_groups": [{"branches": 26, "range_cm-1": [0, 422], "kinetic_energy_percent": {"F": 76, "Ni": 22}}, {"branches": 6, "range_cm-1": [500, 551], "kinetic_energy_percent": {"F": 91}}, {"branches": 2, "range_cm-1": [560, 623], "kinetic_energy_percent": {"F": 83, "Ni": 14}}, {"branches": 2, "range_cm-1": [792, 800], "kinetic_energy_percent": {"F": 99}}, {"branches": 6, "range_cm-1": [998, 1169], "kinetic_energy_percent": {"B": 79, "F": 20}}], "zero_point_energy_meV_per_atom": 76.9, "vibrational_free_energy_meV_per_atom": {"50 K": 77, "100 K": 74, "200 K": 63, "298 K": 45, "600 K": -45, "1000 K": -218}, "vibrational_entropy_J_per_K_mol_atoms": {"50 K": 2.2, "100 K": 6.6, "200 K": 14.7, "298 K": 21.2, "600 K": 35.3, "1000 K": 47.1}, "isochoric_heat_capacity_J_per_K_mol_atoms": {"50 K": 4.1, "100 K": 8.8, "200 K": 14.6, "298 K": 17.8, "600 K": 22.2, "1000 K": 23.8}, "isochoric_specific_heat_at_298_K_J_per_g_K": 0.759, "mean_on_site_force_constant_N_per_m": {"Ni": 233, "B": 581, "F": 213}, "rms_displacement_along_one_axis_at_298_K_Å": null, "rms_displacement_along_one_axis_at_0_K_Å": null, "rms_displacement_by_axis_at_298_K_Å": null}, "structure": {"cell": {"a": 7.348, "b": 7.046, "c": 7.194, "beta": 119.56}, "sites": [["Ni", "4a", 0, 0, 0], ["B", "4e", 0, 0.3945, 0.25], ["F", "4e", 0, 0.9109, 0.25], ["F", "8f", 0.0101, 0.2806, 0.4151], ["F", "8f", 0.177, 0.4895, 0.8315]], "relaxed_in": "r²SCAN+U (U = 2.4 eV on Ni)", "starting_structure": "a calculated one from the Alexandria database"}, "ground_state": {"method": "r²SCAN+U", "program": "dft", "energy_above_hull_meV_per_atom": 0, "magnetic_order": "antiferromagnetic"}, "notes_on_the_results": {"notes": ["For the interpolation, each force constant, apart from the dipoles' part, which is summed by Ewald's method, is shared among its pair's periodic images, with weights that fall as the seventh power of their distance, and the shares are then adjusted to meet Born and Huang's conditions of rotational invariance and zero stress. That leaves the modes at the superlattice's own wavevectors as they were calculated.", "Calculated apart, the lowest mode is 22 cm⁻¹ at q = (0, 1/4, 0), where the interpolation gives 22.", "The zone's boundary is listed only where a wave doubles the cell. The softest mode there has 100% of its kinetic energy on F. F moves furthest.", "A mode at Γ or on the zone's boundary is too soft, beside the calculation's noise, to be sure of its frequency or that it's real, so the displacements are unsettled and may be far off, and the sums at 50 to 200 K are less sure than the rest.", "The forces are those of its calculated antiferromagnetic order at 0 K.", "The dispersion's lines are in the reciprocal axes of the conventional cell, and run from Γ up to the wave that doubles the primitive cell. A point with * is interpolated, which is least sure for the lowest branches, and can make a real mode imaginary, or an imaginary one real. At ζ = 0 the longitudinal modes have their shift for that direction."]}, "run_times": {"this_property": ["r²SCAN+U single point, 120 runs (spin-polarised): from 10 s (14 atoms, 72 k-points) to 3.6 min (112 atoms, 12 k-points) on 16 vCPUs (AMD EPYC), summing to 87 min.", "PBEsol+U single point (14 atoms, 60 k-points, spin-polarised): 12 s on 4 vCPUs (AMD EPYC).", "PBEsol+U single point (14 atoms, 243 k-points, spin-polarised): 18 s on 16 vCPUs (AMD EPYC).", "PBEsol+U relaxation (14 atoms, 60 k-points, spin-polarised, 7 steps): 12 s on 16 vCPUs (AMD EPYC).", "PBEsol+U single point with band energies, 2 runs (14 atoms, 243 k-points, spin-polarised): 17 s (bands at 187 k-points) and 18 s (bands at 33 k-points) on 16 vCPUs (AMD EPYC).", "PBEsol+U DFPT permittivity and Born charges with their ground state (14 atoms, 60 k-points, further k-points of its own for the field's response, spin-polarised): 41 s on 16 vCPUs (AMD EPYC).", "phonopy, phonon spectrum and thermal properties from given force constants (14 atoms): 8 s on 4 vCPUs (AMD EPYC).", "phonopy, phonon spectrum and thermal properties from given force constants (14 atoms): 58 s on 1 vCPU (Intel Xeon).", "phonopy, phonon density of states from given force constants (14 atoms): 25 s on 1 vCPU (Intel Xeon).", "phonopy, phonon dispersion from given force constants (14 atoms): 1 s on 1 vCPU (Intel Xeon).", "Together these used 24 vCPU-hours."]}}